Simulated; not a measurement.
{"formula": "MgCo6As3P", "space_group": "P-6m2", "property": "electric field gradients and quadrupole couplings", "method": {"name": "r²SCAN", "program": "dft", "known_error": "In our tests on 74 crystals, none a known magnet or with a U, 83 quadrupole couplings lay typically 10% from the measured ones, but small ones can be far off, and in four salts with nearly degenerate d orbitals Fe's Mössbauer splittings were mostly 1.6 to 3 times too large."}, "notes": ["The gradients are for atoms at rest. Vzz is the tensor's principal value of largest size. A coupling is the size of eQVzz/h, for the isotope's tabulated quadrupole moment Q (Stone, IAEA, INDC(NDS)-0833, 2021). A site's number counts its element's sites in the structure's order.", "At Mg, Co1, Co2 and P, a coarser mesh of k-points may change the gradient by up to a quarter, or by 0.04 × 10²¹ V/m² where it is small.", "The remaining notes are on the crystal's structure and ground state.", "r²SCAN puts the magnetic metals Cr, Fe and Co too low in energy beside many of their compounds, so one that has been made can seem unstable, most of all where that element is among its competing phases.", "r²SCAN can give a metal moments that are too large, or that the real one lacks, and can choose the wrong order."], "caution": "Some of these results are doubtful; see the notes after them.", "values": {"sites": {"Mg": {"Vzz_1e21_V_per_m2": -0.28, "asymmetry": 0.61, "isotope": "25Mg", "quadrupole_coupling_size_MHz": 1.36, "highest_NQR_line_MHz": 0.383}, "Co1": {"Vzz_1e21_V_per_m2": 1.27, "asymmetry": 0.76, "isotope": "59Co", "quadrupole_coupling_size_MHz": 12.9, "highest_NQR_line_MHz": 2.59}, "Co2": {"Vzz_1e21_V_per_m2": -1.64, "asymmetry": 0.51, "isotope": "59Co", "quadrupole_coupling_size_MHz": 16.6, "highest_NQR_line_MHz": 3.46}, "As": {"Vzz_1e21_V_per_m2": -7.6, "asymmetry": 0.83, "Vzz_axis": "at right angles to c", "isotope": "75As", "quadrupole_coupling_size_MHz": 57.1, "highest_NQR_line_MHz": 31.7}, "P": {"Vzz_1e21_V_per_m2": -0.91, "asymmetry": 0.18}}}, "structure": {"cell": {"a": 6.732, "c": 3.456}, "sites": [["Mg", "1a", 0, 0, 0], ["Co", "3j", 0.5303, 0.4697, 0], ["Co", "3k", 0.2066, 0.7934, 0.5], ["As", "3k", 0.8169, 0.1831, 0.5], ["P", "1c", "1/3", "2/3", 0]], "relaxed_in": "r²SCAN", "starting_structure": "a calculated one from the Open Quantum Materials Database"}, "ground_state": {"method": "r²SCAN", "program": "dft", "energy_above_hull_meV_per_atom": 42, "magnetic_order": "antiferromagnetic"}, "notes_on_the_results": {"notes": ["By Löwdin's projections, As's p orbital along the axis of Vzz holds 1.32 electrons, and the two across it 1.29 each on average. These counts move charge from anions to cations, so they compare only between sites with like neighbours, and to about 0.03 electron. In our tests an imbalance of under 0.2 electron followed the gradient poorly.", "The gradients are those of the magnetic state, whose order, uneven filling of the orbitals or slight distortion can give a site a gradient or an asymmetry that the structure's symmetry forbids. Where it makes a site's atoms differ, the largest is given. Vzz runs from −7.60 to +6.08 at As, from +0.42 to +1.27 at Co1 and from −1.64 to −1.27 at Co2. An NQR line leaves out the hyperfine field of that order, which would split it.", "Where the asymmetry is near 1, Vzz's sign and axis say little.", "The remaining notes are on the crystal's structure and ground state.", "In its magnetic order, a distortion shifts atoms by up to 0.01 Å, which is averaged out in the structure that is given."]}, "run_times": {"this_property": ["r²SCAN single point with electric field gradients, 2 runs (22 atoms, spin-polarised): 1.9 min (300 k-points) and 3.6 min (672 k-points) on 16 vCPUs (AMD EPYC).", "r²SCAN single point (22 atoms, 448 k-points, spin-polarised): 4.0 min on 16 vCPUs (AMD EPYC).", "Together these used 2.5 vCPU-hours."]}}